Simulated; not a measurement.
{"formula": "NaTl2PuCl6", "space_group": "P2_1/c", "property": "electric field gradients and quadrupole couplings", "method": {"name": "r²SCAN+U (U = 1 eV on Pu)", "program": "dft", "known_error": "In our tests on 74 crystals, none a known magnet or with a U, 83 quadrupole couplings lay typically 10% from the measured ones, but small ones can be far off, and in four salts with nearly degenerate d orbitals Fe's Mössbauer splittings were mostly 1.6 to 3 times too large."}, "notes": ["The gradients are for atoms at rest. Vzz is the tensor's principal value of largest size. A coupling is the size of eQVzz/h, for the isotope's tabulated quadrupole moment Q (Stone, IAEA, INDC(NDS)-0833, 2021). A site's number counts its element's sites in the structure's order.", "Spin–orbit coupling is left out, which can move the gradients at and beside Tl and Pu. In our tests it moved some heavy elements' by next to nothing, and Bi's in Bi₂Se₃ by over half.", "We haven't compared a gradient at Tl with measurement, so the known error doesn't cover it.", "The gradients are those of the magnetic state, whose order, uneven filling of the orbitals or slight distortion can give a site a gradient or an asymmetry that the structure's symmetry forbids. Where it makes a site's atoms differ, the largest is given. An NQR line leaves out the hyperfine field of that order, which would split it.", "The remaining notes are on the crystal's structure and ground state.", "With spin–orbit coupling a gap in r²SCAN+U is usually too narrow, so it needn't be nearer the real one than the gap without.", "r²SCAN+U can choose the wrong magnetic order, or give one to a crystal that really has none."], "caution": "Some of these results are doubtful; see the notes after them.", "structure": {"cell": {"a": 7.293, "b": 7.744, "c": 12.741, "beta": 124.02}, "sites": [["Na", "2a", 0, 0, 0], ["Tl", "4e", 0.2241, 0.0726, 0.7475], ["Pu", "2d", 0.5, 0, 0.5], ["Cl", "4e", 0.1491, 0.1916, 0.4543], ["Cl", "4e", 0.2615, 0.7015, 0.4509], ["Cl", "4e", 0.3504, 0.024, 0.2514]], "relaxed_in": "r²SCAN+U (U = 1 eV on Pu)", "starting_structure": "a calculated one from the Alexandria database"}, "values": {"sites": {"Na": {"Vzz_1e21_V_per_m2": 0.159, "asymmetry": 0.44, "isotope": "23Na", "quadrupole_coupling_size_MHz": 0.401, "highest_NQR_line_MHz": 0.207}, "Tl": {"Vzz_1e21_V_per_m2": -3.56, "asymmetry": 0.29}, "Pu": {"Vzz_1e21_V_per_m2": null}, "Cl1": {"Vzz_1e21_V_per_m2": 2.67, "asymmetry": 0.14, "Vzz_axis": "towards a neighbouring Pu", "isotope": "35Cl", "quadrupole_coupling_size_MHz": 5.27, "highest_NQR_line_MHz": 2.65}, "Cl2": {"Vzz_1e21_V_per_m2": 2.27, "asymmetry": 0.44, "Vzz_axis": "towards a neighbouring Pu", "isotope": "35Cl", "quadrupole_coupling_size_MHz": 4.48, "highest_NQR_line_MHz": 2.31}, "Cl3": {"Vzz_1e21_V_per_m2": 2.73, "asymmetry": 1.0, "isotope": "35Cl", "quadrupole_coupling_size_MHz": 5.38, "highest_NQR_line_MHz": 3.11}}}, "ground_state": {"method": "r²SCAN+U", "program": "dft", "energy_above_hull_meV_per_atom": 23, "magnetic_order": "ferromagnetic", "kind_of_order_is_decided_in_this_method": false}, "notes_on_the_results": {"notes": ["In 10²¹ V/m², Vzz comes out as +5.59 (asymmetry 0.15) at Pu. That isn't given as a value, since the f shell may be partly filled, and this calculation can't be relied on for which of its orbitals are filled.", "By Löwdin's projections, Cl1's p orbital along the axis of Vzz holds 1.80 electrons, and the two across it 1.83 each on average; Cl2's p orbital along the axis of Vzz holds 1.81 electrons, and the two across it 1.84 each on average; Cl3's p orbital along the axis of Vzz holds 1.80 electrons, and the two across it 1.84 each on average. These counts move charge from anions to cations, so they compare only between sites with like neighbours, and to about 0.03 electron. In our tests an imbalance of under 0.2 electron followed the gradient poorly.", "Where the asymmetry is near 1, Vzz's sign and axis say little.", "The remaining notes are on the crystal's structure and ground state.", "The ground state's moments on plutonium are the spins alone, without the orbital moments that spin–orbit coupling brings. The real moments on plutonium, and their order, may be quite different, or they may vanish.", "The magnetic order is undecided, since the lowest states are too close to rank with confidence. The spins lie 7.3 Å or more apart and hardly couple, so they would be paramagnetic at all but the lowest temperatures.", "The electrons with a U may settle in several states, and this is the lowest that a search found in this cell."]}, "run_times": {"this_property": ["r²SCAN+U single point with electric field gradients (20 atoms, 72 k-points, spin-polarised): 71 s on 16 vCPUs (Intel Xeon).", "r²SCAN+U single point (20 atoms, 72 k-points, spin-polarised): 86 s on 16 vCPUs (Intel Xeon).", "Together these used 42 vCPU-minutes."]}}